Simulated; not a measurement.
{"formula": "BiScMoO6", "space_group": "P-31c", "property": "band gap under pressure", "method": {"name": "r²SCAN, from cells of slightly less and more volume with the shape and atoms relaxed, at 0 K", "program": "dft", "known_error": "In our tests of r²SCAN on nine mostly stiff crystals without moments, the gap's dE/d ln V was on average 1.0 eV from the measured one and its dE/dP 7 meV per GPa, though a soft crystal's error per GPa can be many times that."}, "notes": ["The slopes leave out spin–orbit coupling, which can change them.", "The remaining notes are on the crystal's structure and ground state.", "With spin–orbit coupling a gap in r²SCAN is usually too narrow, so it needn't be nearer the real one than the gap without."], "values": {"gap_slope_with_pressure_meV_per_GPa": -39.8, "gap_slope_with_log_volume_eV": 5.25, "least_direct_gap_slope_with_log_volume_eV": 4.59, "hydrostatic_bulk_modulus_GPa": 132}, "structure": {"cell": {"a": 5.303, "c": 9.745}, "sites": [["Bi", "2b", 0, 0, 0], ["Sc", "2c", "1/3", "2/3", 0.25], ["Mo", "2d", "2/3", "1/3", 0.25], ["O", "12i", 0.0238, 0.3769, 0.6398]], "relaxed_in": "r²SCAN", "starting_structure": "a calculated one from the Alexandria database"}, "ground_state": {"method": "r²SCAN", "program": "dft", "energy_above_hull_meV_per_atom": 75, "band_gap_eV": 1.05, "band_gap_with_spin_orbit_eV": 0.94, "magnetic_order": "none"}, "notes_on_the_results": {"notes": ["With 2% less and more volume (steps of 0.02 in ln V), and the shape and atoms relaxed, the pressure changes by +2.73 and −2.54 GPa, which is a bulk modulus of 132 GPa. Each 1% of volume changes a by 0.19% and c by 0.63%.", "The r²SCAN gap changes by −106 meV when squeezed and by +104 meV when stretched, so dE/d ln V is 5.25 eV and dE/dP is −39.8 meV per GPa.", "The least direct gap changes by −93 meV when squeezed and by +91 meV when stretched, so its dE/d ln V is 4.59 eV and its dE/dP is −34.8 meV per GPa.", "The remaining notes are on the crystal's structure and ground state.", "At its size, the gap in r²SCAN is typically 20 to 40% too narrow, by our tests, and can be under half the real one."]}, "run_times": {"this_property": ["r²SCAN relaxation in a fixed cell, 5 runs (18 atoms, 196 k-points): from 7 s (1 step) to 15 s (4 steps) on 16 vCPUs (AMD EPYC), summing to 54 s.", "r²SCAN single point with band energies, 3 runs (18 atoms, bands at 31 k-points): from 13 s (48 k-points) to 21 s (144 k-points) on 4 vCPUs (AMD EPYC), summing to 47 s.", "Together these used 18 vCPU-minutes."]}}